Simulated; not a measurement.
{"formula": "LiNbO2", "space_group": "P6_3/mmc", "property": "Bader charges", "method": {"name": "r²SCAN, with Bader's analysis of the density", "program": "our DFT code", "known_error": "In our tests on over 100 crystals, our DFT code's and VASP's mean charges of an element differed by 0.01 e in the median, and by about 0.3 e at most, in perchlorates, where our DFT code's match a calculation with all the electrons."}, "notes": ["A Bader charge is not an oxidation state: in a salt it's usually smaller, and in an alloy it also counts how the atoms share the space.", "Our own script averages the atoms' charges, and gives any maximum of the density on a bond between two like atoms of a non-metal or metalloid to those atoms.", "The remaining notes are on the crystal's structure and ground state.", "The gap in r²SCAN is typically 20 to 30% too narrow, by our tests."], "structure": {"cell": {"a": 2.903, "c": 10.436}, "sites": [["Li", "2a", 0, 0, 0], ["Nb", "2c", "1/3", "2/3", 0.25], ["O", "4f", "1/3", "2/3", 0.6232]], "relaxed_in": "r²SCAN", "starting_structure": "a measured one from the Crystallography Open Database"}, "values": {"mean_charges_e": {"Li": 0.91, "Nb": 1.79, "O": -1.35}, "mean_basin_volumes_Å3": {"Li": 2.9, "Nb": 11.2, "O": 12.0}}, "ground_state": {"method": "r²SCAN", "program": "our DFT code", "energy_above_hull_meV_per_atom": 0, "magnetic_order": "none"}, "run_times": {"this_property": ["Our DFT code, r²SCAN single point with Bader charges (8 atoms, 676 k-points): 5 s on 4 vCPUs (AMD EPYC)."]}}